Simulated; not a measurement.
{"material": "amorphous Ta₁O₁.₅₂N₀.₆₅ on monolayer MoS₂", "family": "amorphous insulators on monolayer channels", "design": {"channel": "MoS2", "host": "Ta", "guest": null, "share": 0.5, "nitrogen": 0.3}, "what": "one periodic stack of amorphous Ta₁O₁.₅₂N₀.₆₅ and monolayer MoS₂, with two interfaces", "formula": "Mo12Ta35H8N23O57S24", "method": "A stack is periodic, with one perfect trigonal prismatic sheet of 12 formula units between the two faces of a film of the insulator. The film was melted and quenched alone by the learned potential PET-MAD, with every mass set to 25 u, and four hydrogens on each face, which extra anions balance (two H₂O in an oxide). Restraints kept it within 21 Å, the anions apart, and each hydrogen on an anion near its face. That potential, with D3's dispersion, laid the sheet on the film and set the stack's height. Then r²SCAN+rVV10 relaxed its atoms for up to about eight steps at Γ, and r²SCAN at one other k-point lined up the sheet and the film's middle by the potentials at their atoms. The insulator's edges are medians over 6 cells of the glass alone, which PET-MAD quenched and r²SCAN relaxed. They are from PBE0 with 1/ε∞ of exact exchange, in one snapshot of PET-MAD's zero-point and 300 K vibrations. The sheet is cut from the 2H crystal, as r²SCAN+rVV10 relaxes that. Its edges are the free sheet's in HSE06, each moved as spin–orbit coupling moves r²SCAN's. The code is our DFT code, but for the crystal, the spin–orbit shifts and the glass's ε∞, which are VASP's.", "check_against_measurements": {"summary": "This method failed its check, against 20 barriers for holes by photoemission on MoS₂ and WS₂ of one or more layers. A change of insulator was 1.31 eV off (root mean square), where 0.5 was allowed and predicting no change gives 1.28. The values were 1.0 eV off, and the worst, one each of TiO₂ and ZnO, 2.5 eV. Three changes of channel on silica were 0.95 eV off, against 0.57. Six conduction edges by internal photoemission were from 0.4 eV too low to 1.4 eV too high. These figures are from before hydrogen was tethered to the anions in the melt. The channel's gap, which the barrier for electrons subtracts, is unchecked, as are the density, the permittivity and the bonds.", "properties": {}}, "caveats": ["The barriers rest on the dipoles of the film's faces, which the potential and the assumed amount of hydrogen set, and the standard errors leave that out. The potential feels no long-range field, and nothing keeps a film unpolarised. So a stack's barriers are for the film's middle, between faces whose own can differ by 2 eV. An insulator that is grown on a sheet may meet it quite differently, and its screening of the sheet's gap isn't included.", "A stack has a gap if r²SCAN gives it over 0.3 eV at its one k-point. The others are averaged in, and the mean is unsound if they are the majority.", "By our own rule, a cell is partly crystallised if its cations' strongest Bragg peak is over half a perfect crystal's. Glassy ones have 0.15 to 0.4 of it, and some lie between.", "The hybrid's gaps of these glasses can miss those of real films by about 2 eV either way. Silica's is 9.9 eV against a measured 8.9 (Afanas'ev and Stesmans, 2000).", "The quick quench leaves defects in some films, such as molecules of water, or silicon with under four anions."], "this_stack": {"electron_barrier_ev": 0.532, "hole_barrier_ev": 1.191, "r2scan_gap_at_one_k_point_ev": 2.043}, "mean_of_all_stacks": {"electron_barrier_ev": 0.726, "hole_barrier_ev": 0.997, "percent_with_a_gap": 93.75}, "partly_crystallised": false, "strongest_bragg_peak_of_the_cations": 0.233, "closest_pair_across_without_hydrogen": {"atoms": "S–O", "angstrom": 2.97}, "hydrogens_on_no_anion": 0, "quench_ps": 14.4, "structure_from_learned_potential": {"lattice_angstrom": [[11.0, 0.0, 0.0], [-5.5, 9.526, 0.0], [0.0, 0.0, 27.282]], "sites_fractional": [["Mo", 0.1774, 0.6704, 0.0608], ["S", 0.8438, 0.3373, 0.0046], ["S", 0.842, 0.3361, 0.1179], ["Mo", 0.3433, 0.0035, 0.0612], ["S", 0.0094, 0.6702, 0.0039], ["S", 0.0109, 0.6733, 0.1167], ["Mo", 0.1768, 0.1702, 0.0617], ["S", 0.8412, 0.8369, 0.0044], ["S", 0.843, 0.8368, 0.1185], ["Mo", 0.3435, 0.5035, 0.0613], ["S", 0.0092, 0.1685, 0.0054], ["S", 0.0099, 0.1704, 0.1187], ["Mo", 0.5107, 0.8365, 0.0619], ["S", 0.1769, 0.5033, 0.0041], ["S", 0.1775, 0.5044, 0.118], ["Mo", 0.5091, 0.3368, 0.0613], ["S", 0.1771, 0.0046, 0.0041], ["S", 0.1761, 0.0032, 0.1181], ["Mo", 0.6757, 0.67, 0.0616], ["S", 0.3427, 0.3367, 0.0044], ["S", 0.3432, 0.3374, 0.1183], ["Mo", 0.8424, 0.0029, 0.0619], ["S", 0.5101, 0.6706, 0.0046], ["S", 0.5094, 0.6695, 0.1187], ["Mo", 0.676, 0.1696, 0.0611], ["S", 0.3458, 0.8372, 0.0047], ["S", 0.3429, 0.8367, 0.1184], ["Mo", 0.8425, 0.5036, 0.0611], ["S", 0.5098, 0.1705, 0.0042], ["S", 0.5096, 0.1704, 0.1182], ["Mo", 0.0093, 0.8381, 0.0605], ["S", 0.6758, 0.504, 0.0044], ["S", 0.676, 0.5034, 0.1184], ["Mo", 0.0102, 0.3369, 0.0616], ["S", 0.6765, 0.0026, 0.0047], ["S", 0.6766, 0.0043, 0.1187], ["Ta", 0.8325, 0.0065, 0.5543], ["Ta", 0.7852, 0.8433, 0.3356], ["O", 0.9846, 0.6934, 0.5314], ["Ta", 0.5815, 0.5203, 0.6917], ["O", 0.8195, 0.8319, 0.5611], ["O", 0.4779, 0.3806, 0.4064], ["O", 0.5772, 0.4712, 0.5473], ["O", 0.8447, 0.868, 0.6784], ["O", 0.4725, 0.8959, 0.8733], ["N", 0.7806, 0.8261, 0.413], ["N", 0.0304, 0.2911, 0.8948], ["Ta", 0.7292, 0.696, 0.802], ["O", 0.7263, 0.2954, 0.6381], ["N", 0.0028, 0.3332, 0.7891], ["Ta", 0.6444, 0.2878, 0.2998], ["O", 0.19, 0.2397, 0.3846], ["O", 0.8812, 0.6844, 0.2295], ["Ta", 0.1041, 0.5401, 0.6631], ["N", 0.0108, 0.3465, 0.6711], ["O", 0.4946, 0.6966, 0.5666], ["Ta", 0.1333, 0.4064, 0.8395], ["Ta", 0.6828, 0.4141, 0.5948], ["N", 0.7355, 0.0053, 0.6158], ["Ta", 0.0284, 0.2488, 0.3858], ["O", 0.7446, 0.0536, 0.8182], ["O", 0.4408, 0.4376, 0.6365], ["Ta", 0.8424, 0.1201, 0.2919], ["O", 0.2555, 0.6244, 0.7078], ["N", 0.9862, 0.2998, 0.3217], ["O", 0.5248, 0.3476, 0.7251], ["O", 0.2021, 0.4866, 0.2518], ["O", 0.7467, 0.6353, 0.7325], ["N", 0.3604, 0.7262, 0.4762], ["Ta", 0.3745, 0.3472, 0.3486], ["O", 0.7837, 0.3419, 0.4654], ["Ta", 0.8381, 0.2143, 0.6441], ["Ta", 0.0149, 0.8784, 0.5423], ["O", 0.5378, 0.2024, 0.2415], ["Ta", 0.9168, 0.5379, 0.4862], ["O", 0.5184, 0.8807, 0.7024], ["N", 0.4282, 0.5113, 0.7416], ["O", 0.4604, 0.9683, 0.5467], ["N", 0.8546, 0.6996, 0.3423], ["O", 0.1106, 0.8459, 0.2834], ["O", 0.3746, 0.9787, 0.3489], ["O", 0.3458, 0.4936, 0.3317], ["Ta", 0.7609, 0.9865, 0.4275], ["O", 0.9978, 0.0586, 0.7773], ["N", 0.663, 0.7582, 0.8582], ["O", 0.2117, 0.8856, 0.811], ["O", 0.4141, 0.7479, 0.7958], ["O", 0.2878, 0.3826, 0.8274], ["O", 0.2758, 0.1547, 0.7775], ["Ta", 0.917, 0.7421, 0.669], ["Ta", 0.4375, 0.6969, 0.731], ["Ta", 0.4213, 0.3663, 0.7812], ["N", 0.1645, 0.5592, 0.5974], ["Ta", 0.6985, 0.9104, 0.6776], ["O", 0.8219, 0.4445, 0.5532], ["Ta", 0.416, 0.1086, 0.5349], ["O", 0.9905, 0.6154, 0.6802], ["O", 0.9279, 0.2373, 0.5754], ["O", 0.5952, 0.4899, 0.8145], ["O", 0.9236, 0.8043, 0.8082], ["Ta", 0.9131, 0.7536, 0.4167], ["N", 0.6932, 0.9489, 0.5003], ["Ta", 0.112, 0.9652, 0.7781], ["O", 0.2765, 0.1641, 0.3129], ["Ta", 0.1025, 0.4085, 0.5537], ["O", 0.2237, 0.0051, 0.5398], ["O", 0.0712, 0.487, 0.4965], ["O", 0.3133, 0.7089, 0.3737], ["O", 0.0887, 0.9159, 0.3825], ["Ta", 0.8896, 0.1431, 0.7716], ["O", 0.1824, 0.5955, 0.8515], ["N", 0.0519, 0.6659, 0.4342], ["O", 0.3844, 0.798, 0.2819], ["O", 0.714, 0.1863, 0.9056], ["O", 0.5319, 0.376, 0.3096], ["O", 0.0201, 0.8327, 0.6149], ["Ta", 0.5961, 0.8648, 0.8303], ["N", 0.0867, 0.5935, 0.3071], ["Ta", 0.5203, 0.9199, 0.3356], ["O", 0.9202, 0.1668, 0.4461], ["O", 0.998, 0.5185, 0.2018], ["N", 0.7383, 0.5683, 0.6398], ["O", 0.0709, 0.8783, 0.719], ["N", 0.8646, 0.0487, 0.3605], ["N", 0.6002, 0.7992, 0.3275], ["Ta", 0.6404, 0.3631, 0.4334], ["Ta", 0.2725, 0.7969, 0.8573], ["Ta", 0.4962, 0.8277, 0.5214], ["O", 0.4955, 0.212, 0.4782], ["O", 0.6616, 0.2994, 0.3735], ["Ta", 0.9409, 0.6473, 0.2917], ["N", 0.2625, 0.3899, 0.5452], ["O", 0.1993, 0.8165, 0.9106], ["O", 0.9865, 0.8734, 0.4738], ["O", 0.567, 0.6957, 0.6762], ["Ta", 0.0065, 0.4194, 0.2585], ["N", 0.7748, 0.5644, 0.4466], ["O", 0.8961, 0.2288, 0.2322], ["O", 0.1249, 0.4399, 0.4088], ["Ta", 0.2122, 0.9777, 0.3309], ["Ta", 0.4389, 0.502, 0.5736], ["Ta", 0.2737, 0.6199, 0.3064], ["O", 0.4991, 0.2281, 0.5862], ["O", 0.0216, 0.0687, 0.5432], ["O", 0.6598, 0.8077, 0.7654], ["O", 0.5941, 0.9715, 0.4031], ["N", 0.6543, 0.0979, 0.3046], ["N", 0.8698, 0.9592, 0.2737], ["Ta", 0.2027, 0.6274, 0.4309], ["N", 0.8203, 0.4361, 0.2806], ["N", 0.7966, 0.1012, 0.708], ["H", 0.4861, 0.237, 0.2235], ["H", 0.852, 0.9204, 0.239], ["H", 0.9399, 0.7732, 0.2138], ["H", 0.9238, 0.5394, 0.1962], ["H", 0.0757, 0.2834, 0.9262], ["H", 0.9241, 0.2413, 0.8993], ["H", 0.628, 0.0987, 0.9003], ["H", 0.7005, 0.2558, 0.8892]]}, "structure_after_r2scan": {"lattice_angstrom": [[11.0, 0.0, 0.0], [-5.5, 9.526, 0.0], [0.0, 0.0, 27.282]], "sites_fractional": [["Mo", 0.1971, 0.6812, 0.0577], ["S", 0.8642, 0.3481, 0.0007], ["S", 0.8622, 0.3458, 0.1147], ["Mo", 0.3633, 0.0138, 0.0576], ["S", 0.0296, 0.6802, 0.0005], ["S", 0.031, 0.6834, 0.1144], ["Mo", 0.1975, 0.181, 0.058], ["S", 0.8628, 0.8476, 0.0004], ["S", 0.8639, 0.8476, 0.115], ["Mo", 0.3636, 0.5145, 0.058], ["S", 0.0306, 0.1808, 0.0012], ["S", 0.0305, 0.181, 0.1152], ["Mo", 0.5307, 0.8476, 0.0582], ["S", 0.1972, 0.5146, 0.0005], ["S", 0.1971, 0.5149, 0.1152], ["Mo", 0.5303, 0.3476, 0.0577], ["S", 0.1974, 0.015, 0.0002], ["S", 0.1969, 0.0139, 0.115], ["Mo", 0.6969, 0.6807, 0.0579], ["S", 0.3637, 0.3479, 0.0006], ["S", 0.3639, 0.3477, 0.1152], ["Mo", 0.8632, 0.0141, 0.0579], ["S", 0.5302, 0.681, 0.0007], ["S", 0.5304, 0.6806, 0.1153], ["Mo", 0.6966, 0.1804, 0.0575], ["S", 0.3651, 0.8474, 0.0009], ["S", 0.3635, 0.8476, 0.1153], ["Mo", 0.8637, 0.5143, 0.058], ["S", 0.5296, 0.1806, 0.0005], ["S", 0.53, 0.1805, 0.1147], ["Mo", 0.0304, 0.8483, 0.0572], ["S", 0.6972, 0.5143, 0.0005], ["S", 0.6967, 0.5138, 0.1152], ["Mo", 0.0306, 0.3481, 0.058], ["S", 0.6966, 0.0135, 0.0004], ["S", 0.6971, 0.0148, 0.1153], ["Ta", 0.826, 0.0077, 0.5503], ["Ta", 0.7767, 0.8297, 0.3363], ["O", 0.9577, 0.6788, 0.5335], ["Ta", 0.5898, 0.5259, 0.6966], ["O", 0.8142, 0.8328, 0.5631], ["O", 0.466, 0.3657, 0.4083], ["O", 0.5654, 0.4674, 0.5501], ["O", 0.8491, 0.8745, 0.6772], ["O", 0.4779, 0.9116, 0.8714], ["N", 0.7735, 0.8125, 0.4121], ["N", 0.0133, 0.2945, 0.887], ["Ta", 0.7344, 0.7091, 0.805], ["O", 0.7117, 0.287, 0.641], ["N", 0.0179, 0.3488, 0.7801], ["Ta", 0.6362, 0.2749, 0.3016], ["O", 0.1769, 0.2217, 0.3884], ["O", 0.855, 0.6743, 0.2327], ["Ta", 0.1086, 0.5556, 0.6624], ["N", 0.0206, 0.3602, 0.6466], ["O", 0.4889, 0.6935, 0.574], ["Ta", 0.1342, 0.4167, 0.8357], ["Ta", 0.6674, 0.4086, 0.5978], ["N", 0.7257, 0.0014, 0.6132], ["Ta", 0.0153, 0.2308, 0.389], ["O", 0.7476, 0.073, 0.8131], ["O", 0.4483, 0.436, 0.6421], ["Ta", 0.8387, 0.1123, 0.2934], ["O", 0.2651, 0.6216, 0.7052], ["N", 0.9802, 0.2892, 0.3245], ["O", 0.5353, 0.3582, 0.7319], ["O", 0.1929, 0.4787, 0.2543], ["O", 0.7566, 0.6461, 0.7348], ["N", 0.3487, 0.7058, 0.4812], ["Ta", 0.3597, 0.3299, 0.3509], ["O", 0.7663, 0.3271, 0.4709], ["Ta", 0.8287, 0.2126, 0.6367], ["Ta", 0.0021, 0.87, 0.5421], ["O", 0.5351, 0.1967, 0.2417], ["Ta", 0.9014, 0.5205, 0.4903], ["O", 0.5259, 0.8886, 0.7019], ["N", 0.437, 0.5214, 0.7459], ["O", 0.4538, 0.9626, 0.547], ["N", 0.844, 0.6846, 0.3429], ["O", 0.0999, 0.8325, 0.2829], ["O", 0.3688, 0.9683, 0.3473], ["O", 0.3323, 0.4772, 0.3347], ["Ta", 0.7456, 0.9686, 0.4277], ["O", 0.9997, 0.0678, 0.7755], ["N", 0.6744, 0.7815, 0.8589], ["O", 0.2166, 0.8965, 0.8108], ["O", 0.4212, 0.7612, 0.7954], ["O", 0.2909, 0.3934, 0.8312], ["O", 0.2787, 0.1674, 0.7797], ["Ta", 0.9184, 0.7451, 0.6705], ["Ta", 0.4444, 0.7058, 0.7313], ["Ta", 0.4273, 0.3769, 0.7865], ["N", 0.1691, 0.5996, 0.5981], ["Ta", 0.7043, 0.9176, 0.6761], ["O", 0.8064, 0.4306, 0.558], ["Ta", 0.4033, 0.0995, 0.5373], ["O", 0.9929, 0.6218, 0.6863], ["O", 0.8996, 0.2227, 0.5674], ["O", 0.6015, 0.5048, 0.8193], ["O", 0.9305, 0.8188, 0.8094], ["Ta", 0.9054, 0.7352, 0.4173], ["N", 0.6768, 0.9256, 0.4996], ["Ta", 0.1148, 0.9747, 0.7785], ["O", 0.2595, 0.1477, 0.3146], ["Ta", 0.0902, 0.4153, 0.5674], ["O", 0.2105, 0.9943, 0.5403], ["O", 0.0575, 0.4787, 0.5049], ["O", 0.2939, 0.6864, 0.3786], ["O", 0.0814, 0.8968, 0.3834], ["Ta", 0.8968, 0.1561, 0.7677], ["O", 0.183, 0.6051, 0.8481], ["N", 0.0385, 0.6487, 0.4379], ["O", 0.3736, 0.7845, 0.2852], ["O", 0.7045, 0.2075, 0.899], ["O", 0.5169, 0.355, 0.3124], ["O", 0.0177, 0.8263, 0.6153], ["Ta", 0.6044, 0.8842, 0.8292], ["N", 0.0759, 0.5832, 0.3095], ["Ta", 0.5148, 0.9117, 0.3356], ["O", 0.8999, 0.1465, 0.4485], ["O", 0.994, 0.5218, 0.2062], ["N", 0.7389, 0.5683, 0.6428], ["O", 0.0757, 0.8892, 0.7193], ["N", 0.8552, 0.0367, 0.3622], ["N", 0.5922, 0.7876, 0.3273], ["Ta", 0.6273, 0.3495, 0.4351], ["Ta", 0.2774, 0.8065, 0.8564], ["Ta", 0.484, 0.8154, 0.5253], ["O", 0.4811, 0.2006, 0.4805], ["O", 0.6563, 0.2894, 0.3757], ["Ta", 0.9296, 0.6363, 0.2909], ["N", 0.2464, 0.3916, 0.559], ["O", 0.2054, 0.824, 0.9102], ["O", 0.9751, 0.8603, 0.4736], ["O", 0.5744, 0.7004, 0.6791], ["Ta", 0.9977, 0.4102, 0.2606], ["N", 0.763, 0.5504, 0.4477], ["O", 0.8913, 0.2211, 0.2341], ["O", 0.1063, 0.4184, 0.4158], ["Ta", 0.2016, 0.9616, 0.3309], ["Ta", 0.4326, 0.5006, 0.5806], ["Ta", 0.2616, 0.6073, 0.3102], ["O", 0.4854, 0.222, 0.5885], ["O", 0.013, 0.063, 0.5395], ["O", 0.6664, 0.8181, 0.7665], ["O", 0.5789, 0.9563, 0.4037], ["N", 0.6496, 0.0895, 0.3058], ["N", 0.8745, 0.9555, 0.2772], ["Ta", 0.1885, 0.6069, 0.4364], ["N", 0.8127, 0.4232, 0.2827], ["N", 0.815, 0.1159, 0.7019], ["H", 0.4721, 0.2229, 0.227], ["H", 0.8505, 0.9089, 0.2435], ["H", 0.9127, 0.7397, 0.2077], ["H", 0.9077, 0.5132, 0.1941], ["H", 0.0491, 0.273, 0.9183], ["H", 0.9078, 0.2567, 0.8895], ["H", 0.6157, 0.1204, 0.8995], ["H", 0.6814, 0.2803, 0.9035]]}, "definitions": "The barrier for holes is the channel's valence edge less the insulator's, and that for electrons is the insulator's conduction edge less the channel's. By our own rule, the glass's valence edge passes over one filled level for every 20 anions, which in oxides usually puts it 0.2 to 0.7 eV under the highest, and with nitrogen can put it further. Its conduction edge passes over up to as many empty levels that are spread over fewer than ten atoms.", "run_times": ["r²SCAN and HSE06 on the channel in our DFT code, 2 runs (3 to 12 atoms): 8 to 30 s each on 16 vCPUs (AMD EPYC, Intel Xeon).", "melt, quench and vibrations of the glass with PET-MAD, 6 runs (98 atoms): 1,614 to 2,679 s each on 4 vCPUs (AMD EPYC).", "r²SCAN relaxation of the glass in our DFT code, 6 runs (98 atoms): 198 to 735 s each on 16 vCPUs (AMD EPYC, Intel Xeon).", "levels of the glass in our DFT code, once with HSE06 and twice with dielectric-dependent PBE0, 6 runs (98 atoms): 195 to 745 s each on 16 vCPUs (AMD EPYC, Intel Xeon).", "melt and quench of the film with PET-MAD, 16 runs (123 atoms): 758 to 1,588 s each on 4 vCPUs (AMD EPYC, Intel Xeon).", "relaxation of the sheet on the film with PET-MAD and D3, 16 runs (159 atoms): 485 to 645 s each on 4 vCPUs (AMD EPYC).", "r²SCAN+rVV10 relaxation of the stack in our DFT code, 16 runs (159 atoms): 63 to 234 s each on 16 vCPUs (AMD EPYC, Intel Xeon)."]}